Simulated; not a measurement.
{"formula": "TiVCr", "space_group": "Amm2", "property": "plasma frequency and Fermi velocity", "method": {"name": "r²SCAN", "program": "The DFT code and BoltzTraP2 26.3.1", "known_error": "In our tests on 28 metals, its plasma frequencies missed the measured ones by 13% in the median and were mostly too high, most of all in the magnets Fe and FeSn, at 1.7 and 2.6 times the measured."}, "notes": ["BoltzTraP2 interpolated the bands from 3519 irreducible k-points. The sums over the Fermi surface are at 300 K, without spin–orbit coupling, averaged over magnetic domains. The plasma frequency is Drude's, unscreened. All electrons are taken to have one mean free path λ, which isn't calculated. Correlations that make electrons heavier are left out.", "These are the figures of the magnetic order that is given, and can change much with that order.", "The remaining notes are on the crystal's structure and ground state.", "r²SCAN puts the magnetic metals Cr, Fe and Co too low in energy beside many of their compounds, so one that has been made can seem unstable, most of all where that element is among its competing phases."], "caution": "The crystal's structure or ground state is in some doubt; see the notes after the results.", "values": {"plasma_frequency_eV": 1.92, "rms_fermi_velocity_1e5_m_per_s": 1.25, "resistivity_times_mean_free_path_1e-16_ohm_m2": 19.1, "lowest_plasma_frequency_eV": 1.54, "highest_plasma_frequency_eV": 2.2, "resistivity_times_mean_free_path_along_best_axis_1e-16_ohm_m2": 15.5, "resistivity_times_mean_free_path_along_worst_axis_1e-16_ohm_m2": 26.5}, "structure": {"cell": {"a": 7.729, "b": 5.001, "c": 8.739}, "sites": [["Ti", "4c", 0.1927, 0, 0], ["Ti", "4c", 0.3162, 0, 0.3324], ["V", "2a", 0, 0, 0.4974], ["V", "2b", 0.5, 0, 0.836], ["V", "4d", 0, 0.2473, 0.2499], ["Cr", "4c", 0.256, 0, 0.6633], ["Cr", "4e", 0.5, 0.2443, 0.0802]], "relaxed_in": "r²SCAN", "starting_structure": "a guess, made by putting other elements into another crystal's structure, and relaxing or resizing it with learned potentials"}, "ground_state": {"method": "r²SCAN", "program": "dft", "energy_above_hull_meV_per_atom": 83, "magnetic_order": "antiferromagnetic", "kind_of_order_is_decided_in_this_method": false}, "notes_on_the_results": {"notes": ["The plasma frequency is 2.20 eV along c, 1.97 along b and 1.54 along a, with a root mean square of 1.92. On their own k-mesh, these sums have 1.28 states per eV and atom at the Fermi level.", "The resistivity times λ is 15.5 × 10⁻¹⁶ Ω m² along c, 18.3 along b and 26.5 along a, with a harmonic mean of 19.1.", "The remaining notes are on the crystal's structure and ground state.", "The magnetic order is undecided, since the lowest states are too close to rank with confidence. DFT often gives a metal weak moments that the real one lacks, so this one's may not be real."]}, "run_times": {"this_property": ["r²SCAN single point with band energies, 23 runs (24 atoms, 300 k-points, spin-polarised): from 2.5 min (bands at 180 k-points) to 17 min (bands at 320 k-points) on 16 vCPUs, summing to 3.5 h.", "BoltzTraP2, band interpolation and Boltzmann transport, 4 runs (24 atoms, 44 bands): from 8 s (180 irreducible k-points) to 25 s (1,294 irreducible k-points) on 4 vCPUs (AMD EPYC), summing to 53 s.", "BoltzTraP2, band interpolation and Boltzmann transport (24 atoms, 44 bands, 3,519 irreducible k-points): 49 s on 32 vCPUs (Intel Xeon).", "Together these used 56 vCPU-hours."]}}